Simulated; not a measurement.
{"formula": "LaIr2Al2", "space_group": "P4/nmm", "property": "optical response and colour of a metal", "method": {"name": "r²SCAN", "program": "dft", "known_error": "In our tests on 21 metals, its reflectance near 633 nm missed the measured one by 4 percentage points in the median, but by 19 to 28 in copper, TiN and AuAl₂, and in an earlier test by 38 in VN."}, "notes": ["The spectrum is that of independent particles, without local fields or spin–orbit coupling. The free electrons' damping isn't calculated, but taken as 0.1 eV. The transitions between bands are smeared by 0.1 eV, and their lifetimes, which would smooth peaks and dips, are left out.", "A reflectance is a flat surface's at normal incidence, and the colour is that of its mirror reflection in daylight. They and ε are means over polarisations. The film is free-standing and has that mean ε, and the sunlight is AM1.5G. The sphere is far smaller than the wavelength, and a value for a range is a mean over photon energy. The dip is the lowest clear local minimum from 390 to 750 nm, and its place is only rough.", "r²SCAN misplaces the f levels of La, so the transitions from or to them are unreliable.", "The lowest plasmon is taken as the first energy at which ε₁ rises through zero with an ε₂ under 2, or under 5 if that zero is sharp. The strongest peak of energy loss can lie far higher. Over 8 eV ε₁ often grazes zero, so the plasmon can be many eV wide, and another zero could have counted. Its energy hasn't been tested against measurement."], "structure": {"origin_choice": 2, "cell": {"a": 4.296, "c": 10.234}, "sites": [["La", "2c", 0.25, 0.25, 0.2395], ["Ir", "2a", 0.75, 0.25, 0], ["Ir", "2c", 0.25, 0.25, 0.6321], ["Al", "2b", 0.75, 0.25, 0.5], ["Al", "2c", 0.25, 0.25, 0.8811]], "relaxed_in": "r²SCAN", "starting_structure": "a calculated one from the Open Quantum Materials Database"}, "values": {"unscreened_plasma_energy_of_free_electrons_eV": 3.82, "least_unscreened_plasma_energy_over_polarisations_eV": 3.33, "polarisation_of_plasmon_and_onset": "across c", "lowest_plasmon_eV": 15.69, "interband_onset_eV": null, "reflectance_percent": {"450 nm": 57, "550 nm": 52, "633 nm": 53, "650 nm": 54}, "permittivity_at_633_nm": {"ε1": 1.9, "ε2": 22}, "dip_in_reflectance": {"wavelength_nm": 580, "reflectance_percent": 51}, "interband_ε2": {"0.5 eV": 50, "0.75 eV": 28, "1 eV": 19, "1.25 eV": 20, "1.5 eV": 27, "2 eV": 21, "3 eV": 17, "5 eV": 6.8}, "colour_CIELAB": {"L*": 78, "a*": 1, "b*": -4, "C*": 4}, "sunlight_absorbed_by_an_opaque_piece_percent": 44, "daylight_through_a_10_nm_film_percent": 20, "width_of_hyperbolic_range_eV": 0.0, "absorption_of_a_small_sphere_in_water_um2_per_um3": {"400 to 700 nm": 12, "700 to 1350 nm": 4.9}, "mean_interband_ε2_from_800_to_2500_nm": 27}, "ground_state": {"method": "r²SCAN", "program": "dft", "energy_above_hull_meV_per_atom": 0, "magnetic_order": "none"}, "notes_on_the_results": {"notes": ["The free electrons' plasma energy is 3.82 eV (4.0 across c and 3.3 along c). The plasmon is given for light polarised across c, where the crystal conducts best. That polarisation's ε₁ first rises through zero at 0.89 eV, but with an ε₂ of 15 that is too damped to count as a plasmon. The lowest zero that is sharp, or has little loss, is the plasmon at 15.69 eV.", "Up to 8 eV, the mean ε₂ of the transitions between bands has local peaks of 28 at 1.6 eV and 9.2 at 4.4 eV. For light polarised across c, the ε₂ of the transitions between bands is already over 1 at 0.3 eV, the lowest energy that is looked at, so no onset is given. A clear window, in which it stays under 1 just above the plasmon, is looked for only where the plasmon lies under 5 eV.", "At 633 nm, depending on the polarisation, it reflects 56% across c and 48% along c, a contrast of 9 points by the unrounded values.", "Between 0.5 and 5 eV, a small sphere of it in water absorbs with its most prominent peak at 3.79 eV, where its cross-section for each volume is 56 μm² per μm³ and ε is −2.4 + 6.7i for the polarisation that absorbs most. By 5 eV that cross-section has risen further, to 71. The sphere's plasmon needs ε₁ near −3.5 and a small ε₂.", "From 5.95 eV to 6.40 eV, ε₁ is negative for one polarisation and positive for another, and that is the widest of several such stretches. But to count as hyperbolic it has to be larger in size than ε₂ in both, and no such range is 0.05 eV wide. Within that stretch it comes nearest at 6.34 eV, where ε is −0.25 + 5.7i across c and 0.29 + 6.3i along c."]}, "run_times": {"this_property": ["r²SCAN single point with independent-particle optics (10 atoms, 294 k-points, 100 empty bands): 16 min on 4 vCPUs (AMD EPYC)."]}}